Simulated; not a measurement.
{"formula": "Ba3WO6", "space_group": "Fm-3m", "property": "surface energy and band edges", "of": {"face": "(1 0 0)", "termination": "half a plane of Ba, with O at 0.29 Å beneath it as cut"}, "method": {"name": "r²SCAN on a slab", "program": "dft"}, "notes": ["The cut leaves half of one plane on each side, and a face that ends in a whole plane can have very different values.", "The cut breaks 35.7 Ba–O (2.51 to 3.14 Å) bonds per nm², for the two new faces together.", "The slab is bare and stoichiometric. A learned potential (PET-OMat) chose its cut and starting positions, from which r²SCAN relaxed it, with its middle held.", "The values leave out spin–orbit coupling.", "The remaining notes are on the crystal's structure and ground state.", "A real form can lie above another if it is made at high pressure or temperature. DFT can also misrank two forms, as r²SCAN puts rutile above anatase, and hcp Co above bcc.", "In a wide-gap oxide of Ti, V, Nb, Ta, Mo or W, the gap in r²SCAN is typically 0 to 15% below the measured edge of absorption, by our tests."], "caution": "Some of these results are doubtful; see the notes after them.", "values": {"surface_energy_J_per_m2": null, "ionisation_energy_eV": null, "electron_affinity_eV": null}, "structure": {"cell": {"a": 8.853}, "sites": [["Ba", "4a", 0, 0, 0], ["Ba", "8c", 0.25, 0.25, 0.25], ["W", "4b", 0.5, 0.5, 0.5], ["O", "24e", 0.2831, 0, 0]], "relaxed_in": "r²SCAN", "starting_structure": "a calculated one from the Materials Project", "slab": {"atoms": 60, "thickness_A": 13.3, "surface_cell": {"a": 8.85, "b": 8.85, "gamma": 90.0}}}, "ground_state": {"method": "r²SCAN", "program": "dft", "energy_above_hull_meV_per_atom": 106, "magnetic_order": "none"}, "notes_on_the_results": {"notes": ["More than 3.5 Å below the face, neighbouring atoms move 0.7 Å against each other as the slab relaxes, so it may no longer be a piece of this crystal. So its figures are unreliable, and none is given as a value.", "The remaining notes are on the crystal's structure and ground state.", "The crystal lies 106 meV per atom above another structure of this formula, one built by analogy with a form of Sr₃WO₆, in space group P1."], "on_the_method": {"known_error": "None applies, since it gives no value."}}, "run_times": {"this_property": ["The learned potential PET-OMat, screening and relaxations of candidate slabs, 3 runs (at most 128 atoms): from 3.5 min (1 face) to 14 min (7 faces) on 16 vCPUs (AMD EPYC), summing to 21 min.", "r²SCAN relaxation in a fixed cell, 4 runs (cell with vacuum): from 3.3 min (60 atoms, 4 k-points, 8 steps) to 43 min (120 atoms, 4 k-points, 18 steps) on 16 vCPUs (AMD EPYC), summing to 65 min.", "r²SCAN single point, 4 runs (cell with vacuum): from 40 s (60 atoms, 8 k-points) to 3.0 min (120 atoms, 4 k-points) on 16 vCPUs, summing to 5.9 min.", "r²SCAN single point, 3 runs (20 atoms): from 7 s (54 k-points) to 21 s (36 k-points) on 4 vCPUs, summing to 39 s.", "r²SCAN single point with band energies (120 atoms, 4 k-points, bands at 14 k-points, cell with vacuum): 8.4 min on 16 vCPUs (AMD EPYC).", "r²SCAN single point with band energies, 2 runs (10 atoms, bands at 1 k-point): 3 s (4×4×4 k-mesh) and 3 s (3×3×3 k-mesh) on 4 vCPUs (Intel Xeon).", "HSE06 single point with band energies (10 atoms, 3×3×3 k-mesh, bands at 2 k-points): 43 s on 16 vCPUs (Intel Xeon).", "Together these used 27 vCPU-hours.", "These runs were for 3 cuts of its faces together."]}}